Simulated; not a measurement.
{"formula": "CaZr(AsO4)2", "space_group": "I-4m2", "property": "second-order optical susceptibility", "method": {"name": "r²SCAN perturbation theory to third order, for the electrons at low frequency with the ions held", "program": "The DFT code, with our own scripts for the figures over directions", "known_error": "In our tests on 17 crystals with gaps over 1.5 eV in r²SCAN, a main entry was typically 15% from the one measured with infrared light and at worst 3 times it, in NaNO₂, and small entries were far rougher."}, "notes": ["The response has local fields but no excitons, and keeps r²SCAN's own gap, which is about 4.5 eV on its k-mesh, though a mesh can miss the band edges.", "d is half of χ⁽²⁾, in Voigt's notation with x, y and z along a, b and c. Symmetry, and Kleinman's at low frequency, gives the entries that aren't listed, and all change sign in the inverted crystal.", "A powder's d is Kurtz and Perry's root mean square over orientations, which ignores phase matching. The largest d is a size, without its sign.", "Miller's ratio is the powder's d over the cube of the mean linear susceptibility.", "The remaining notes are on the crystal's structure and ground state.", "The gap in r²SCAN is typically 20 to 30% too narrow, by our tests."], "values": {"powder_d_pm_per_V": 2.44, "largest_d_with_pump_and_harmonic_polarised_alike_pm_per_V": 3.33, "light_polarised_for_that_d": "at θ = 55° from z and φ = 0° from x", "d_pm_per_V": {"d31": -2.88}, "refractive_indices_for_light_polarised": {"across c": 1.852, "along c": 2.011}, "miller_ratio_pm_per_V": 0.133}, "structure": {"cell": {"a": 6.945, "c": 6.153}, "sites": [["Ca", "2a", 0, 0, 0], ["Zr", "2c", 0, 0.5, 0.25], ["As", "2b", 0, 0, 0.5], ["As", "2d", 0, 0.5, 0.75], ["O", "8i", 0.1916, 0, 0.6693], ["O", "8i", 0.3234, 0, 0.0622]], "relaxed_in": "r²SCAN", "starting_structure": "a calculated one, made by putting other elements into a structure from the Materials Project or the Crystallography Open Database and relaxing it with the learned potential PET-OMat"}, "ground_state": {"method": "r²SCAN", "program": "dft", "energy_above_hull_meV_per_atom": 9, "magnetic_order": "none"}, "run_times": {"this_property": ["r²SCAN DFPT Raman tensors and χ⁽²⁾ with their ground state (12 atoms, 3×3×3 k-mesh, 4×4×4 k-mesh for the density and further k-points of its own for the field's response): 30 s on 16 vCPUs (AMD EPYC)."]}}